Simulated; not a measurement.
{"material": "amorphous Al₆₉Hf₃₁ oxynitride with 20% N", "nominal_atomic_percent": {"Al": 27.55, "Hf": 12.38, "N": 12.01, "O": 48.06}, "how_its_cells_were_made": "The learned potential PET-MAD-S 1.6 cooled 6 melts of about 100 atoms (starting temperature 4000 to 4400 K) at 89 to 97 K/ps, with its pressure corrected to DFT's, to 45% of their starting temperature, and then to 300 K in a few ps. VASP, in r²SCAN+rVV10 without spin, then relaxed each glass's atoms and volume at 0 K. Springs kept the hot anions from pairing. So fast a quench leaves more disorder than a real glass has, and the composition may really crystallise or unmix.", "cell": "Number 2 of 6. One cell's values scatter about the glass's.", "atoms_in_the_cell": {"Al": 28, "Hf": 13, "N": 12, "O": 50}, "structure": {"method": "A learned potential's quench, last relaxed in r²SCAN+rVV10 by our DFT code.", "cubic_cell_side_angstrom": 10.532, "positions_angstrom": {"Al": [[1.98, 10.51, 9.13], [6.95, 3.75, 4.85], [8.79, 1.03, 9.81], [4.25, 6.84, 2.44], [5.81, 7.57, 7.07], [10.12, 2.83, 1.28], [6.64, 6.87, 4.31], [5.48, 10.3, 7.28], [3.62, 0.84, 2.86], [5.23, 7.38, 10.06], [7.19, 8.04, 1.59], [9.71, 7.17, 1.74], [9.16, 6.35, 7.27], [3.41, 5.75, 8.47], [9.27, 3.54, 7.46], [3.63, 6.33, 5.27], [0.54, 1.91, 4.36], [1.57, 2.58, 6.83], [6.9, 2.1, 7.62], [1.65, 7.88, 3.84], [0.97, 5.25, 6.22], [5.67, 9.79, 3.47], [2.57, 8.06, 0.38], [5.03, 4.42, 0.34], [8.4, 9.24, 7.71], [9.05, 5.76, 4.22], [4.46, 3.95, 3.42], [1.22, 5.37, 0.07]], "Hf": [[9.37, 9.18, 4.04], [4.19, 1.86, 5.56], [1.5, 4.72, 3.28], [5.35, 10.43, 0.0], [8.63, 5.01, 0.02], [0.28, 0.1, 6.76], [6.63, 2.19, 1.62], [4.1, 2.33, 8.83], [7.97, 1.15, 5.09], [6.7, 5.0, 8.03], [0.44, 10.21, 1.56], [0.66, 7.87, 8.81], [2.93, 9.62, 5.9]], "N": [[6.3, 1.03, 6.2], [1.23, 9.31, 10.45], [5.84, 7.91, 2.95], [5.16, 6.5, 8.45], [7.72, 3.39, 6.43], [1.62, 9.34, 7.69], [2.21, 6.64, 9.64], [5.27, 0.45, 2.0], [1.79, 1.08, 5.58], [3.63, 5.51, 3.61], [4.23, 0.02, 4.43], [8.73, 5.04, 8.51]], "O": [[4.76, 6.23, 0.82], [3.71, 4.27, 9.54], [0.39, 2.91, 2.84], [9.98, 0.52, 3.51], [9.34, 10.42, 8.58], [8.95, 9.81, 6.07], [7.4, 6.6, 6.83], [2.85, 5.68, 6.74], [7.39, 0.75, 0.34], [4.08, 8.73, 10.3], [1.19, 1.36, 8.24], [5.26, 2.53, 0.1], [6.48, 8.57, 0.07], [8.39, 7.42, 4.33], [7.31, 2.41, 3.66], [5.22, 3.58, 4.97], [8.39, 3.25, 1.16], [0.32, 8.29, 2.69], [2.06, 0.36, 2.26], [9.19, 7.84, 8.31], [8.43, 2.29, 8.63], [0.46, 6.55, 7.34], [10.36, 6.59, 0.19], [3.45, 2.5, 3.49], [3.13, 7.97, 4.77], [3.88, 0.63, 7.21], [10.07, 5.66, 2.78], [5.66, 3.28, 7.99], [3.43, 0.69, 9.9], [6.63, 4.81, 10.09], [6.71, 9.04, 7.68], [1.34, 3.67, 5.1], [5.36, 6.7, 5.52], [2.1, 4.85, 1.45], [0.77, 9.1, 5.01], [9.84, 1.82, 5.8], [8.77, 8.84, 1.91], [9.63, 5.33, 5.77], [0.49, 3.84, 7.43], [10.11, 1.22, 0.52], [8.03, 6.52, 1.29], [5.87, 0.81, 8.74], [0.01, 4.04, 0.06], [3.24, 3.02, 7.07], [1.25, 6.28, 4.58], [5.52, 3.93, 2.05], [2.75, 7.77, 2.14], [7.38, 10.07, 3.98], [7.35, 5.24, 4.03], [4.52, 8.82, 6.84]]}}, "density": {"method": "The volume that VASP's r²SCAN+rVV10 gave after the learned potential's quench.", "known_error": "It was 4% from the measured density (root mean square) in 45 oxide glasses and dense films.", "g_per_cm3": 5.75}, "thermal_conductivity": {"method": "Calculated by the harmonic theory of Allen and Feldman, in r²SCAN+rVV10 without spin, by our plane-wave PAW DFT code. That relaxed the cell's atoms again at its volume, to 0.003 eV/Å, and found its force constants by perturbation theory, at 500 eV and Γ. They were interpolated to 4×4×4 wavevectors, with the long-ranged forces of the Born charges. A mode's diffusivity sums its couplings to the others by the heat flux, and we gave that sum's delta function a Gaussian's standard deviation of 1.4 meV, which is four spacings of the lower half of the modes. The modes have Bose–Einstein statistics, and the structure is frozen at every temperature. Anharmonicity, the long free paths of sound waves, any electrons' heat and a film's interfaces are left out.", "known_error": "It usually reads low, and it failed its check on films. For about 55 bulk oxide glasses at room temperature, it gave a median 0.8 of the measured value, and 0.65 to 1.1 for eight in ten. About a quarter of those were measured as diffusivities, which we multiplied by our own heat capacities. For 19 oxide and nitride films the median was 0.8 too, but that range was 0.5 to 1.6, and it predicted the changes between one laboratory's films no better than assuming none. In–Zn and In–Ga–Zn oxides read 0.45 to 0.75, and no oxide of Hf or Zr could be checked. Other temperatures are nearly unchecked, and the cold values can be much lower still, as Si₃N₄'s was at 100 K.", "at_300_k_w_per_m_k": 0.922, "along_x_y_and_z_at_300_k_w_per_m_k": [0.937, 0.922, 0.907], "by_temperature_w_per_m_k": {"100 K": 0.352, "150 K": 0.545, "200 K": 0.705, "250 K": 0.829, "300 K": 0.922, "400 K": 1.04, "500 K": 1.11, "600 K": 1.16}}, "dielectric_response": {"method": "Perturbation theory in r²SCAN+rVV10 by our DFT code, on a shifted 2×2×2 mesh, with the ions' part from the harmonic modes at Γ. One soft mode can dominate that part in a cell.", "known_error": "These weren't themselves checked against measurements. In 356 oxide cells both constants were a median 2% above those of a method in VASP, whose static constant erred by about 25% against measured oxides. That one was 1.6 to 1.8 times too high for five of nine films with much La or Zr, and only 0.4 to 0.6 of the four highest measured constants, those of Nb₂O₅, SrTa₂O₆, LaLuO₃ and a bismuth borate.", "electronic_dielectric_constant": 3.79, "static_dielectric_constant": 13.7, "mean_born_charges_e": {"Al": 2.82, "Hf": 4.55, "N": -2.59, "O": -2.14}}, "run_times": ["r²SCAN+rVV10 relaxation, perturbation theory with a field and Allen–Feldman sums in our DFT code (103 atoms): 376 s on 16 vCPUs (AMD EPYC)."]}